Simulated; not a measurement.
{"formula": "TlCr3Se5", "space_group": "C2/m", "property": "orbital make-up of the electronic states", "method": {"name": "r²SCAN, with Löwdin's projections of the states", "program": "our DFT code", "known_error": "In our tests on 61 crystals, our DFT code and VASP agreed within 0.05 eV on a centre and 1 point on a share nine times in ten, but another choice of orbitals often changes a share by 10 to 60% of itself, and typically moves a centre by 0.1 eV, or by 0.3 for an early metal's d and 0.7 for a metal's p."}, "notes": ["Our DFT code projects the states on free atoms' orbitals, made orthogonal by Löwdin's method, and our own script averages over energy, so counts and shares are approximate.", "A shell's centre is the mean energy of the middle 80% of its filled states, over all its element's atoms, and its marks are the means around their 10% and 90% points. Its count includes its share of the bonds, so a formally empty shell has one too.", "Energies are from the valence-band top, and states are counted down to −17 eV. A shell may have gaps between its marks, so its centre is a mean and needn't be a level. Weight in a distant band can pull a mark far out, and the centre too.", "The shares of the highest filled and the lowest empty state are means over any states that are degenerate with them. Those within 0.3 eV can differ, since a flatter band nearby can outweigh that state.", "The rest of the states lies in shells that aren't named, such as most elements' outer s, or in no orbital, as between the atoms. Most metals' empty p shells aren't projected on, so their neighbours' counts and shares take in part of that weight.", "These states are calculated without spin–orbit coupling, which would split Se 4p and Tl 6p.", "The remaining notes are on the crystal's structure and ground state.", "With spin–orbit coupling a gap in r²SCAN is usually too narrow, so it needn't be nearer the real one than the gap without.", "r²SCAN can choose the wrong magnetic order, or give one to a crystal that really has none."], "caution": "The crystal's structure or ground state is in some doubt; see the notes after the results.", "structure": {"cell": {"a": 20.288, "b": 3.691, "c": 12.793, "beta": 122.93}, "sites": [["Tl", "4i", 0.2396, 0, 0.3201], ["Cr", "2a", 0, 0, 0], ["Cr", "2c", 0, 0, 0.5], ["Cr", "4i", 0.3371, 0, 0.1124], ["Cr", "4i", 0.4862, 0, 0.73], ["Se", "4i", 0.0762, 0, 0.8948], ["Se", "4i", 0.0923, 0, 0.4193], ["Se", "4i", 0.2447, 0, 0.8818], ["Se", "4i", 0.4178, 0, 0.8451], ["Se", "4i", 0.4225, 0, 0.3498]], "relaxed_in": "r²SCAN", "starting_structure": "a calculated one from the Materials Project"}, "values": {"filled_shells": {"Tl 6s": {"electrons_per_atom": 1.9, "centre_eV": -5.21, "lower_mark_eV": -6.6, "upper_mark_eV": -2.2}, "Tl 6p": {"electrons_per_atom": 0.9, "centre_eV": null, "lower_mark_eV": null, "upper_mark_eV": -1.2}, "Cr 3d": {"electrons_per_atom": 4.7, "centre_eV": -2.36, "lower_mark_eV": -4.9, "upper_mark_eV": -1.1}, "Se 4p": {"electrons_per_atom": 4.6, "centre_eV": -2.99, "lower_mark_eV": -5.2, "upper_mark_eV": -1.0}}, "shares_within_0.3_eV_of_the_valence_band_top_percent": {"Se 4p": 75, "Cr 3d": 19, "Tl 6s": 3, "Tl 6p": 1, "the rest": 2}, "shares_within_0.3_eV_of_the_conduction_band_bottom_percent": {"Cr 3d": 59, "Se 4p": 21, "Tl 6p": 10, "the rest": 9}, "shares_of_the_highest_filled_state_percent": {"Se 4p": 69, "Cr 3d": 25, "Tl 6s": 3, "Tl 6p": 1, "the rest": 2}, "shares_of_the_lowest_empty_state_percent": {"Cr 3d": 54, "Tl 6p": 29, "Se 4p": 5, "the rest": 13}, "other_spins_edge_below_the_valence_band_top_eV": 0.22, "other_spins_edge_above_the_conduction_band_bottom_eV": 0.08, "top_and_bottom_have_opposite_spins": false}, "ground_state": {"method": "r²SCAN", "program": "our DFT code", "energy_above_hull_meV_per_atom": 0, "magnetic_order": "ferrimagnetic", "kind_of_order_is_decided_in_this_method": false}, "notes_on_the_results": {"notes": ["Part of Tl 6p lies far down, among the s bands, which pull its lower mark down to −13.1 eV, and can pull its centre too, which comes out at −4.93 eV, so neither is given as a value.", "The remaining notes are on the crystal's structure and ground state.", "The magnetic order is undecided, since the lowest states are too close to rank with confidence.", "The gap depends on the order: in r²SCAN and on the same k-points, another state, with a net moment of 9.0 μB per formula unit, has a gap that is 0.39 eV narrower.", "The ground state's band edges weren't searched for again with spin–orbit coupling, so its gap with that may be too wide.", "Without a U, the gap in r²SCAN of a compound with moments on an open d shell can be several times too narrow."]}, "run_times": {"this_property": ["Our DFT code, r²SCAN single point with density of states (18 atoms, 8×8×8 k-mesh, 16×16×16 k-mesh for the density of states, spin-polarised): 41 min on 16 vCPUs (Intel Xeon)."]}}